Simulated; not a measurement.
{"formula": "Hf2ZrCo3", "space_group": "Cmmm", "property": "magnetic ground state among collinear orders", "method": {"name": "r²SCAN", "program": "dft", "known_error": "On metals of V to Ni other than oxides and halides in our tests, it told rightly whether a magnet has a net moment or is an antiferromagnet in 82 of 96, made strong magnets' net moments 14% too large on average, and gave moments to 13 of 22 that have no magnetic order. Its competing phases and elements may have used any of our builds. Put on one zero, their energies agreed within 0.13 meV per atom in nine of ten, but about one magnetic run in fifty ended in another state."}, "notes": ["The moments are spins alone, and a site's is that within a sphere whose radius is about 0.4 of its atom's shortest bond.", "A label such as Co1 counts that element's sites, in the structure's order.", "The values with spin–orbit coupling rest on a further run, with no atom moved and the spins started along c. All the others leave it out.", "The polarisation is averaged over about 0.1 eV.", "Moments that are too large can reverse the polarisation's sign, as they do in iron.", "r²SCAN puts the magnetic metals Cr, Fe and Co too low in energy beside many of their compounds, so one that has been made can seem unstable, most of all where that element is among its competing phases.", "In our tests r²SCAN made most magnetic metals' net moments too large, a few by over half. A weak moment can be several times too large, and even a large one may not be real."], "caution": "Some of these results are doubtful; see the notes after them.", "structure": {"cell": {"a": 4.502, "b": 13.513, "c": 3.181}, "sites": [["Hf", "4i", 0, 0.3328, 0], ["Zr", "2a", 0, 0, 0], ["Co", "2c", 0.5, 0, 0.5], ["Co", "4j", 0, 0.1685, 0.5]], "relaxed_in": "r²SCAN", "starting_structure": "a calculated one from the Alexandria database"}, "values": {"magnetic_order": "ferromagnetic", "kind_of_order_is_decided_in_this_method": true, "net_moment_μB_per_formula_unit": 2.92, "magnetisation_T": 0.35, "site_moments_μB": {"Hf": -0.19, "Zr": -0.2, "Co1": 1.47, "Co2": 1.45}, "spin_polarisation_at_fermi_level_percent": 60, "with_spin_orbit": {"sizes_of_spin_moments_μB": {"Hf": 0.19, "Zr": 0.21, "Co": 1.47}, "net_spin_moment_μB_per_formula_unit": 2.93}, "without_it_on_the_same_k_points": {"sizes_of_spin_moments_μB": {"Hf": 0.19, "Zr": 0.21, "Co": 1.47}, "net_spin_moment_μB_per_formula_unit": 2.93}, "list_of_orders": [{"order": "parallel spins", "energy_meV_per_magnetic_atom": 0}, {"order": "spins opposed in none of the Co2–Co2 pairs at 3.15 Å, half of the Co1–Co1 pairs at 3.18 Å, none of the Co1–Co2 pairs at 3.20 Å and none at 4.48 Å", "energy_meV_per_magnetic_atom": 37}, {"order": "spins opposed in all of the Co2–Co2 pairs at 3.15 Å, none of the Co1–Co1 pairs at 3.18 Å, none of the Co1–Co2 pairs at 3.20 Å and all at 4.48 Å", "energy_meV_per_magnetic_atom": 58}]}, "ground_state": {"method": "r²SCAN", "program": "dft", "energy_above_hull_meV_per_atom": 2}, "notes_on_the_results": {"notes": ["By their coarse meshes of k-points, the list's energies can be several meV off.", "This is the lowest state found from 14 collinear starts. The list's distances and energies, per Co, are from rougher runs with fewer k-points, on the structure relaxed from parallel spins. With the two compared states relaxed and with the full k-points, the best other state lies 28 meV per Co higher. The best other state turns over less often than the simplest orders do, as with two layers up and two down, or unevenly, as with one spin in four. Against parallel spins, the lowest of the simplest lies at +94 meV per Co with the full k-points. The list leaves out further states, from +86 up."]}}